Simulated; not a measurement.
{"formula": "CaHf5N6", "space_group": "C2/m", "property": "orbital make-up of the electronic states", "method": {"name": "r²SCAN, with Löwdin's projections of the states", "program": "our DFT code", "known_error": "In our tests on 61 crystals, our DFT code and VASP agreed within 0.05 eV on a centre and 1 point on a share nine times in ten, but another choice of orbitals often changes a share by 10 to 60% of itself, and typically moves a centre by 0.1 eV, or by 0.3 for an early metal's d and 0.7 for a metal's p."}, "notes": ["Our DFT code projects the states on free atoms' orbitals, made orthogonal by Löwdin's method, and our own script averages over energy, so counts and shares are approximate.", "A shell's centre is the mean energy of the middle 80% of its filled states, over all its element's atoms, and its marks are the means around their 10% and 90% points. Its count includes its share of the bonds, so a formally empty shell has one too.", "What a shell has below the lowest energy that is counted, as in the 2s bands of N, O and F, is left out, so its count can be short.", "Energies are from the Fermi level, and states are counted down to −12 eV. A shell may have gaps between its marks, so its centre is a mean and needn't be a level. Weight in a distant band can pull a mark far out, and the centre too.", "Densities of states are of both spins, and are converged to about 5%, except beside narrow peaks and in dips. Those at the Fermi level are averaged over about 0.1 eV, so beside a steep edge they take in its tail.", "The rest of the states lies in shells that aren't named, such as most elements' outer s, or in no orbital, as between the atoms. Most metals' empty p shells aren't projected on, so their neighbours' counts and shares take in part of that weight.", "The empty d shell of Ca is projected on for the shares, and not for the counts.", "The d shell of Ca is wide enough to take in part of the neighbours' states, so its weight at the Fermi level can be too high.", "These states are calculated without spin–orbit coupling, which would split Hf 5d."], "values": {"filled_shells": {"Hf 5d": {"electrons_per_atom": 2.3, "centre_eV": -4.64, "lower_mark_eV": -7.1, "upper_mark_eV": -0.6}, "N 2p": {"electrons_per_atom": 4.2, "centre_eV": -5.33, "lower_mark_eV": -7.1, "upper_mark_eV": -3.7}}, "states_at_the_fermi_level_per_eV_per_atom": 0.24, "mean_states_per_eV_per_atom_in_ranges_from_the_fermi_level": {"−1.5 to 0 eV": 0.17, "−0.3 to 0 eV": 0.23, "0 to 0.3 eV": 0.25, "0 to 1.5 eV": 0.31}, "shares_at_the_fermi_level_percent": {"Hf 5d": 74, "N 2p": 18, "Ca 3d": 4, "the rest": 4}, "states_at_the_fermi_level_per_eV_per_atom_of_its_element": {"Ca 3d": 0.11, "Hf 5d": 0.42, "N 2p": 0.087}}, "structure": {"cell": {"a": 5.588, "b": 9.673, "c": 5.596, "beta": 109.45}, "sites": [["Ca", "2a", 0, 0, 0], ["Hf", "2d", 0, 0.5, 0.5], ["Hf", "4g", 0, 0.3345, 0], ["Hf", "4h", 0, 0.1632, 0.5], ["N", "4i", 0.2593, 0, 0.7465], ["N", "8j", 0.2413, 0.3282, 0.7403]], "relaxed_in": "r²SCAN", "starting_structure": "a calculated one from the Alexandria database"}, "ground_state": {"method": "r²SCAN", "program": "our DFT code", "energy_above_hull_meV_per_atom": 28, "magnetic_order": "none"}, "notes_on_the_results": {"notes": ["Within 1.5 eV of the Fermi level the density of states, per eV and atom and averaged over about 0.1 eV, is highest (0.37) at +1.10 eV. Within 1.5 eV of the Fermi level it is lowest (0.10) at the lower end of that range."]}, "run_times": {"this_property": ["Our DFT code, r²SCAN single point with density of states, 2 runs (12 atoms, 448 k-points, 2,548-point k-mesh for the density of states): 46 to 58 s each on 16 vCPUs (AMD EPYC).", "Of these, the runs added for the analysis of the shells (methods run: r²SCAN) used 15 vCPU-minutes.", "Of these, the runs added for the analysis of the Fermi level (methods run: r²SCAN) used 12 vCPU-minutes.", "A calculation may also rest on runs that weren't added for it."]}}